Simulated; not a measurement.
{"formula": "C6H8BKN4", "space_group": "Cmc2_1", "property": "lattice thermal conductivity", "of": {"temperature_K": 300}, "method": {"name": "the phonons' Boltzmann equation with three-phonon, four-phonon and isotope scattering, and wave-like tunnelling between branches, on forces from r²SCAN+rVV10", "program": "The DFT code, phono3py 4.13 and FourPhonon 1.3, with our own scripts for the force constants", "known_error": "In our tests near 300 K, some in PBEsol, crystals that were too anharmonic for this method or had imaginary modes came out at 0.3 to 4 times the measured value."}, "notes": ["An element's sites are numbered in the order in which the structure lists them.", "Wavevectors q are in the reciprocal axes of the conventional cell.", "The remaining notes are on the crystal's structure and ground state.", "The gap in r²SCAN+rVV10 is typically 20 to 30% too narrow, by our tests."], "caution": "Some of these results are doubtful; see the notes after them.", "values": {"conductivity_W_per_m_K": null}, "structure": {"cell": {"a": 16.844, "b": 5.745, "c": 8.62}, "sites": [["K", "4a", 0, 0.0418, -0.0046], ["B", "4a", 0, 0.4872, 0.2285], ["C", "8b", 0.1271, 0.434, 0.8969], ["C", "8b", 0.161, 0.1023, 0.7881], ["C", "8b", 0.1828, 0.2571, 0.9065], ["N", "8b", 0.0759, 0.3821, 0.7812], ["N", "8b", 0.0966, 0.1778, 0.7126], ["H", "4a", 0, 0.2953, 0.2868], ["H", "4a", 0, 0.4811, 0.0885], ["H", "8b", 0.12, 0.4101, 0.4655], ["H", "8b", 0.189, 0.059, 0.2539], ["H", "8b", 0.2322, 0.2453, 0.9856]], "relaxed_in": "r²SCAN+rVV10", "starting_structure": "a measured one from the Crystallography Open Database"}, "ground_state": {"method": "r²SCAN+rVV10", "program": "dft", "energy_above_hull_meV_per_atom": 253, "magnetic_order": "none"}, "notes_on_the_results": {"notes": ["The conductivity isn't settled, since the calculation gives its phonons a mean width of 14.1% of their frequencies, which is too wide for the method, whose limit is 8%. That width may be the method's error, since the crystal has stiff bonds, with phonons up to 3241 cm⁻¹, and where such bonds swing, as in a molecular ion, this method can overstate four-phonon scattering. Without four-phonon scattering, whose calculated rates are unsure once they are so high, the mean width would be 2.8%. The fitted force constants give no imaginary phonon.", "Much of the heat would pass by tunnelling between modes, which this method overestimates in a crystal of weakly bound layers, chains or molecules. The solution itself came to 1.11 W/(m K), as a mean over directions. That and the figures below may be far off, and count as no values. In our tests, crystals that were too anharmonic mostly came out at 0.4 to 0.9 times their measured conductivities, but CuI at 4 times. The force constants were fitted to the forces in 70 randomly displaced supercells, with Born charges found by perturbation theory with r²SCAN.", "By direction, the solution came to 0.92 W/(m K) along a, 1.38 along b and 1.03 along c. The lowest isn't settled, since much of it is tunnelling between modes, which this method overestimates across weakly bound layers or chains.", "The heat capacity is 1.49 MJ/(m³ K). In displacements as large as classical thermal motion's, the cubic forces are 11% of the harmonic ones. The strongest bonds set that figure, which says little of a loosely held atom. Over all the modes, most of which carry little heat, the phonons' widths are on average 14.1% of their frequencies, and would be 2.8% without four-phonon scattering. Four-phonon collisions make 41% of the scattering of those that carry the heat.", "Half of the heat is carried by phonons below 39 cm⁻¹, and nine tenths below 73, in a spectrum that reaches 3241 and whose widest gap runs from 1522 to 2478. Half is carried by free paths of over 4.6 nm, in modes that hold 1.3% of the heat capacity. Half is carried by phonons that are faster than 2.0 km/s, and half by those that live longer than 2.2 ps. These medians follow whichever modes still carry the heat, so more scattering can raise them.", "By frequency, 7% of the heat is carried below 20 cm⁻¹, and from there, in steps of 10 cm⁻¹, the shares are 13, 31, 23, 8, 6, 5, 2 and 2%, with 5% above 100. By branch, counted from the lowest at each wavevector, the first 6 carry 21, 34, 21, 10, 2 and 4%, and the other 114 together 9%.", "These are the 8 modes with the largest shares of the heat on this mesh of 90 wavevectors, each with its number of equivalent wavevectors, its frequency, speed and lifetime, and their joint share: branch 3 at q = (0, 1/5, 0), ×2, 40 cm⁻¹, 3.2 km/s, 3.5 ps, 6.1%; branch 2 at q = (1/3, 1/5, 0), ×4, 34 cm⁻¹, 2.7 km/s, 2.5 ps, 4.7%; branch 2 at q = (1/3, 0, 0), ×2, 14 cm⁻¹, 2.2 km/s, 14 ps, 4.6%; branch 4 at q = (1/3, 0, 1/3), ×4, 50 cm⁻¹, 3.0 km/s, 1.4 ps, 4.1%; branch 3 at q = (1/3, 1/5, 0), ×4, 45 cm⁻¹, 2.8 km/s, 2.0 ps, 4.0%; branch 2 at q = (1/3, 0, 1/3), ×4, 37 cm⁻¹, 2.2 km/s, 2.5 ps, 3.9%; branch 2 at q = (0, 0, 1/3), ×2, 35 cm⁻¹, 2.5 km/s, 3.0 ps, 3.7%; branch 1 at q = (1/3, 1/5, 0), ×4, 27 cm⁻¹, 1.7 km/s, 4.1 ps, 3.0%. The modes nearest Γ also stand for the longer waves that the mesh misses, so their shares, and those of the lowest frequencies, depend on the mesh. The four-phonon rates are sampled at random, so the lifetime and share of a mode that is scattered mostly that way can be far off.", "It would be 26% higher without four-phonon scattering, the same with one isotope of each element, and the same by relaxation times, which treat every collision as resisting the flow. Tunnelling between modes gives 75% of it, or 0.83 W/(m K), which is left out of the shares of the heat above. Our own correction for the longest sound waves, which phono3py's mesh samples poorly, gives 5% of the conductivity. In grains of 100 nm, whose walls scatter every phonon, it is 1.09 W/(m K), or 98% as much. That includes 0.83 W/(m K) of tunnelling, which was calculated again with the walls' scattering added to the modes' widths. Of the heat in those grains, tunnelling aside, half is carried below 40 cm⁻¹ and nine tenths below 75, and the lowest three branches carry 75%. Tunnelling isn't calculated again for the mean values without four-phonon scattering and with one isotope of each element, but is held at 0.83 W/(m K).", "By the fitted force constants, the lowest optical mode at Γ is 71 cm⁻¹, with 62% of its kinetic energy on C (25% on C3 and 20% on C2), 15% on N and 11% on K; and the lowest mode of the waves that double the cell, at the zone-boundary point q = (1, 0, 0), is 22 cm⁻¹, moving the atoms mostly along c, with 33% of its kinetic energy on N (18% on N1 and 14% on N2), 32% on C (14% on C1) and 23% on K. Under 40 cm⁻¹ the fit can be off by tens of cm⁻¹, and can hide a weak instability. A mode can be low because its atoms are heavy, so these shares needn't show which atom is held most loosely.", "At 300 K its phonons are strongly damped. Heat then also shifts their frequencies, which is left out, and can change the value by a third or more. The widths and the four-phonon share may be too high, and the conductivity too low, since the crystal has stiff bonds, with phonons up to 3241 cm⁻¹, and where such bonds swing, as in a molecular ion, this method can overstate four-phonon scattering. Hydrogen's zero-point motion is large, and its effect on the force constants is left out. In our test, r²SCAN gave LiH 1.5 times its measured conductivity, and NaH 3 times a pressed pellet's.", "In its harmonic spectrum, by frozen waves, a mode at Γ or on the zone's boundary is too soft, beside the calculation's noise, to be sure of its frequency or that it's real.", "The remaining notes are on the crystal's structure and ground state.", "Its volume ends 5% smaller than in the measured structure from which it began. The calculation leaves out thermal and zero-point expansion."]}, "run_times": {"this_property": ["Drawing of randomly displaced supercells: 7 s on 4 vCPUs (AMD EPYC).", "r²SCAN+rVV10 single point, 74 runs: from 7 s (120 atoms, 2 k-points) to 19 s (200 atoms, 4 k-points) on 16 vCPUs (AMD EPYC), summing to 16 min.", "r²SCAN DFPT permittivity and Born charges with their ground state (40 atoms, 24 k-points, further k-points of its own for the field's response): 15 s on 16 vCPUs (AMD EPYC).", "phono3py and FourPhonon, phonon Boltzmann transport with three-phonon scattering and randomly sampled four-phonon processes, after a fit of force constants to given forces (40 atoms, 90 three-phonon q-points): 19 min on 16 vCPUs (AMD EPYC).", "Together these used 9.4 vCPU-hours."]}}